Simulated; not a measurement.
{"formula": "ZrO2", "space_group": "P4_2/nmc", "property": "point defect", "of": {"defect": "C on O's site"}, "method": {"name": "r²SCAN supercell at one k-point, searched from several starting structures in PBEsol, relaxed in VASP, given its energies by single points in our DFT code, corrected for its size, and set against HSE06's band edges, with VASP's changes of energy in a larger supercell of 144 atoms", "program": "VASP 6.6.1 for the supercells' structures, with our DFT code for their energies, our DFT code for the band edges and the permittivity, and pydefect 0.10.1 for the correction", "known_error": "Twenty-four acceptors' levels were 0.26 eV from measured ones on average, and mostly too deep; formation energies were 0.5 eV off for Schottky and Frenkel pairs, nearly all in halides, and a like calculation of neutral oxygen vacancies was 0.8 eV off; those tests had no larger supercell, with which 21 acceptors' error fell from 0.22 to 0.16 eV. All those tests but the oxygen vacancies' had VASP's energies for the supercells, and not our DFT code's. The cells weren't relaxed again in our DFT code, which would usually change the energies only slightly."}, "notes": ["Charges from +4 to −2 were calculated, in a supercell of 60 atoms whose images lie 9.6 Å apart. There, at one mean-value k-point, away from Γ, VASP relaxed 33 defect structures with PBEsol, and then, with r²SCAN, the best at each charge that the defect held. A relaxation stops, often at its first step in the second functional, once it is predicted to gain under 4 meV more in the first or 8 meV in the second, and that gain is counted. One that runs out of steps may have up to 50 meV left. The size correction (after Kumagai and Oba) uses a static permittivity of 18 to 75 by axis.", "The remaining notes are on the crystal's structure and ground state.", "The gap in r²SCAN is typically 20 to 30% too narrow, by our tests."], "caution": "Some of these results are doubtful; see the notes after them.", "structure": {"origin_choice": 2, "cell": {"a": 3.601, "c": 5.228}, "sites": [["Zr", "2a", 0.75, 0.25, 0.75], ["O", "4d", 0.25, 0.25, 0.0532]], "relaxed_in": "r²SCAN", "starting_structure": "a calculated one from the Materials Project"}, "values": {"host_band_gap_eV": 5.71, "stable_charges": null, "transition_levels": [{"charges": "+4/+2", "above_valence_band_eV": null, "below_conduction_band_eV": null}, {"charges": "+2/+1", "above_valence_band_eV": null, "below_conduction_band_eV": null}, {"charges": "+1/0", "above_valence_band_eV": null, "below_conduction_band_eV": null}, {"charges": "0/-2", "above_valence_band_eV": null, "below_conduction_band_eV": null}], "formation_energy_with_fermi_level_at_valence_band_top_eV": {"+4": -9.33, "+3": -5.9, "+2": null, "+1": 0.53, "0": null, "-1": 7.75, "-2": 10.44}, "formation_energy_with_fermi_level_in_mid_gap_eV": null, "growth_for_these_energies": {"favours_the_defect": "most", "chemical_potentials_from_elements_at_0_K_eV": {"C": 0.0, "O": -4.57}, "in_equilibrium_with": ["elemental C", "solid ZrC from the Materials Project"]}, "unpaired_electrons": {"+4": 0, "+2": 0, "+1": 1, "0": 0, "-2": 0}}, "ground_state": {"method": "r²SCAN", "program": "our DFT code", "energy_above_hull_meV_per_atom": 27, "magnetic_order": "none"}, "notes_on_the_results": {"notes": ["Aligned by the mean electrostatic potential, HSE06's valence-band top lies 0.73 eV below r²SCAN's, and its conduction-band bottom 0.39 eV above r²SCAN's, whose gap is 4.59 eV with the supercell's settings. Unless it is said below, a deep level stays put while those edges move, so its depth changes by that edge's shift.", "The formation energies and levels are from single points in our DFT code with r²SCAN, at the same k-point, on the structures that VASP relaxed: the perfect cell's and the defect's at charges of +4, +3, +2, +1, 0, −1 and −2. The elements' energies are our DFT code's too, as the chemical potentials are. The structures, the spins, the orbitals that decide which states count, the changes in the larger supercell and the relaxation that follows a capture are VASP's. So are r²SCAN's own gap and band edges above.", "With r²SCAN, VASP also relaxed the states that are stable or nearly so in a larger supercell, of 144 atoms whose images lie 12.7 Å apart, and corrected them likewise. That changed their energies by −0.02 eV at +4, −0.10 eV at +3, −0.11 eV at +2, −0.16 eV at +1, −0.13 eV at 0, 0.00 eV at −1 and −0.06 eV at −2. The results include those changes, while the structures, the relaxation that follows a capture and any other state's energy are the first cell's. Counting from the valence-band top, the first cell alone gave (+4/−2) at 3.30 eV. Not all of that is settled.", "At a charge of −2, it has 4 Zr at 2.07 to 2.18 Å, where O had 4 Zr at 2.07 to 2.40 Å. At a charge of +1, with one unpaired electron and 44% of the atoms' spin on one C, it has 1 O at 1.37 Å and 4 Zr at 2.23 to 2.44 Å, where O had 4 Zr at 2.07 to 2.40 Å, and one O atom has moved 1.0 Å towards the defect's site. At a charge of +4, it has 2 O at 1.32 Å and 2 Zr at 2.47 to 2.59 Å, where O had 4 Zr at 2.07 to 2.40 Å, and lies 0.4 Å off the site, and 2 O atoms have moved 1.0 to 1.1 Å towards the defect's site.", "At a charge of +2 it or the atoms near it can rearrange, but the best such structure that was found misses being stable by 0.42 eV where it comes nearest: it has 2 O at 1.45 Å and 1 Zr at 2.21 Å, where O had 4 Zr at 2.07 to 2.40 Å, and lies 0.5 Å off the site, and 2 O atoms have moved 0.7 to 1.0 Å towards the defect's site.", "The following capture's numbers are only for information, and aren't settled, since the energy of one of its two charges isn't. At a charge of +1 the defect can capture a hole from the valence-band top, which frees 2.86 eV. The atoms then move, by 7.3 amu^½ Å in mass-weighted distance, and give 1.42 eV to phonons, so the emission peaks at 1.44 eV. Of that relaxation, 0.45 eV is the correction for the cell's size, mostly for the ions' polarisation beyond it. The motion and its forces are only those within the cell. By the forces that set off that motion, the phonons' mean energy is 69 meV, and so the Huang–Rhys factor is 21. That makes the band 0.74 eV wide at half its height in the cold, and 0.79 eV at 300 K. The two states' parabolas cross 0.37 eV up, which is the classical barrier to capture without light. Any error in HSE06's gap passes into these energies. This capture is at the level (+2/+1), 2.86 eV above the valence-band top and 2.84 eV below the conduction-band bottom. That isn't among the levels above, since the state at a charge of +2 misses being stable by 0.42 eV where it comes nearest. In that state, it has 2 O at 1.45 Å and 1 Zr at 2.21 Å, where O had 4 Zr at 2.07 to 2.40 Å, and lies 0.5 Å off the site, and 2 O atoms have moved 0.7 to 1.0 Å towards the defect's site.", "The closed shell at a charge of +2 came out unstable beside a stable open one, from whose structure it wasn't started. So a lower form or spin of it may have been missed, and its energy and levels aren't settled. The closed shell at a charge of 0 came out unstable beside a stable open one, from whose structure it wasn't started. So a lower form or spin of it may have been missed, and its energy and levels aren't settled. That charge may be the lowest in mid-gap, so the energy there isn't settled.", "These numbers aren't settled, and are only for information. The charges that came out stable are +4, +1 and −2. With the Fermi level at the valence-band top, the formation energy came out at −2.34 eV at a charge of +2 and 3.96 eV at 0. Counted from the valence-band top, the runs put the level (+4/+1) at 3.29 eV and the level (+1/−2) at 3.30 eV. In mid-gap the formation energy came out at 2.08 eV.", "O₂ is taken as no richer than at 1000 K and 1 bar, and all else is at 0 K. With the Fermi level less than 2.33 eV above the valence-band top, or less than 0.49 eV below the conduction-band bottom, its energy is below zero, so it would form until it had pushed the Fermi level back.", "Its structure at a charge of 0 isn't described here, and may differ by bonds that are broken or made. No charge more positive than +4 was calculated, though it may reach one, so a level may be missing, and the formation energy too high. Only the nearest neighbours are listed, so longer bonds may be left out. HSE06 often makes so wide a gap too narrow, by a few tenths of an eV or, in the widest, by over 2 eV, so levels may lie further from one edge or both than is given, and one just inside the true gap may be missed. The edges' error also passes into the formation energies of charged states, and of those with a shallow or localised carrier.", "The remaining notes are on the crystal's structure and ground state.", "The crystal lies 27 meV per atom above another structure of this formula, a measured one (COD 2300296) in space group P2_1/c."]}, "run_times": {"this_property": ["Our DFT code, r²SCAN single point, 9 runs: from 6 s (6 atoms, 150 k-points) to 54 s (60 atoms, 1 k-point, spin-polarised, charged cell) on 4 vCPUs (Intel Xeon), summing to 3.8 min.", "Our DFT code, HSE06 single point with band energies (6 atoms, 72 k-points, bands at 4 k-points): 11 s on 16 vCPUs (AMD EPYC).", "Our DFT code, r²SCAN single point with band energies (6 atoms, 256 k-points, bands at 4 k-points): 9 s on 4 vCPUs (Intel Xeon).", "Our DFT code, r²SCAN DFPT Γ-point phonons, permittivity and Born charges with their ground state (6 atoms, 150 k-points, further k-points of its own for the field's response): 19 s on 4 vCPUs (AMD EPYC).", "pydefect, finite-size charge corrections, 43 runs: 2 to 4 s each on 4 vCPUs, summing to 1.9 min.", "Its runs, timed or not, include those on the perfect crystal, and any on an element, but not those behind its hull of competing phases."]}}